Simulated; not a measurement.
{"formula": "MgPd2Sb", "space_group": "P6_3/mmc", "property": "plasma frequency and Fermi velocity", "method": {"name": "r²SCAN", "program": "The DFT code and BoltzTraP2 26.3.1", "known_error": "In our tests on 28 metals, its plasma frequencies missed the measured ones by 13% in the median and were mostly too high, most of all in the magnets Fe and FeSn, at 1.7 and 2.6 times the measured."}, "notes": ["BoltzTraP2 interpolated the bands from 135 irreducible k-points. The sums over the Fermi surface are at 300 K, without spin–orbit coupling. The plasma frequency is Drude's, unscreened. All electrons are taken to have one mean free path λ, which isn't calculated. Correlations that make electrons heavier are left out."], "caution": "The crystal's structure or ground state is in some doubt; see the notes after the results.", "values": {"plasma_frequency_eV": 4.82, "rms_fermi_velocity_1e5_m_per_s": 7.8, "resistivity_times_mean_free_path_1e-16_ohm_m2": 16.7, "lowest_plasma_frequency_eV": 4.29, "highest_plasma_frequency_eV": 5.75, "resistivity_times_mean_free_path_along_best_axis_1e-16_ohm_m2": 12.1, "resistivity_times_mean_free_path_along_worst_axis_1e-16_ohm_m2": 20.8}, "structure": {"cell": {"a": 4.497, "c": 8.189}, "sites": [["Mg", "2a", 0, 0, 0], ["Pd", "4f", "1/3", "2/3", 0.583], ["Sb", "2c", "1/3", "2/3", 0.25]], "relaxed_in": "r²SCAN", "starting_structure": "a calculated one from the Open Quantum Materials Database"}, "ground_state": {"method": "r²SCAN", "program": "dft", "energy_above_hull_meV_per_atom": 45, "magnetic_order": "none"}, "notes_on_the_results": {"notes": ["The plasma frequency is 4.29 eV in the ab plane and 5.75 along c, with a root mean square of 4.82. On their own k-mesh, these sums have 0.26 states per eV and atom at the Fermi level.", "The resistivity times λ is 20.8 × 10⁻¹⁶ Ω m² in the ab plane and 12.1 along c, with a harmonic mean of 16.7.", "The remaining notes are on the crystal's structure and ground state.", "Another structure of this formula, one from the Materials Project in space group Fm-3m, lies 14 meV per atom below the crystal."]}, "run_times": {"this_property": ["r²SCAN single point with band energies, 2 runs (8 atoms, 405 k-points): 14 s (bands at 64 k-points) and 19 s (bands at 135 k-points) on 4 vCPUs (AMD EPYC).", "r²SCAN single point with band energies (8 atoms, 405 k-points, bands at 320 k-points): 14 s on 16 vCPUs (AMD EPYC).", "BoltzTraP2, band interpolation and Boltzmann transport, 2 runs (8 atoms, 6 bands): 9 s (64 irreducible k-points) and 9 s (135 irreducible k-points) on 4 vCPUs (AMD EPYC).", "Together these used 7.1 vCPU-minutes."]}}